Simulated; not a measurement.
{"formula": "ScRuSb", "space_group": "Pnma", "property": "Mössbauer parameters", "of": {"nucleus": "99Ru"}, "method": {"name": "r²SCAN", "program": "dft", "known_error": "In our tests its isomer shifts missed 11 measured ones by 0.06 mm/s on average, of a range of 1.9."}, "notes": ["The parameters are for atoms at rest. Velocities are for the γ ray of 89.4 keV. The coupling is eQVzz, for the excited level's tabulated quadrupole moment Q of +231 mb (Stone, IAEA, INDC(NDS)-0833, 2021).", "The isomer shift is against Ru metal, from the density at the nucleus by a straight line that is fitted to the measured shifts of 11 sites. Four of those are complex ions, which we calculated in salts of our own choice. We haven't compared this nucleus's calculated couplings with measured ones.", "Spin–orbit coupling is left out, which can move the gradients at and beside Sb. In our tests it moved some heavy elements' by next to nothing, and Bi's in Bi₂Se₃ by over half.", "Where the asymmetry is near 1, the signs and Vzz's axis say little."], "structure": {"cell": {"a": 6.837, "b": 4.475, "c": 7.509}, "sites": [["Sc", "4c", 0.0057, 0.25, 0.2104], ["Ru", "4c", 0.3491, 0.25, 0.9469], ["Sb", "4c", 0.2287, 0.25, 0.6113]], "relaxed_in": "r²SCAN", "starting_structure": "a calculated one from the Alexandria database"}, "values": {"sites": {"Ru": {"isomer_shift_mm_per_s": -0.53, "quadrupole_coupling_mm_per_s": -0.54, "Vzz_1e21_V_per_m2": -6.98, "asymmetry": 0.89, "Vzz_axis": "at 61° to its shortest bond (to Sb)"}}}, "ground_state": {"method": "r²SCAN", "program": "dft", "energy_above_hull_meV_per_atom": 51, "magnetic_order": "none"}, "notes_on_the_results": {"notes": ["By Löwdin's projections, Ru's d orbitals hold 7.66 electrons, and dxy + dx²−y² − (dxz + dyz)/2 − dz² is −0.12, with z along the axis of Vzz. These counts move charge from anions to cations, so they compare only between sites with like neighbours, and to about 0.03 electron. A positive imbalance makes Vzz more positive, but uneven p orbitals, which aren't counted, often outweigh it."]}, "run_times": {"this_property": ["r²SCAN single point with electric field gradients, 2 runs (12 atoms): 5 s (400 k-points) and 9 s (840 k-points) on 16 vCPUs (AMD EPYC).", "r²SCAN single point (12 atoms, 400 k-points): 17 s on 16 vCPUs (Intel Xeon).", "Together these used 8.3 vCPU-minutes."]}}